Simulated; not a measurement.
{"formula": "BaCuCrSe3", "space_group": "P2_1/m", "property": "electric field gradients and quadrupole couplings", "method": {"name": "r²SCAN", "program": "dft", "known_error": "In our tests on 74 crystals, none a known magnet or with a U, 83 quadrupole couplings lay typically 10% from the measured ones, but small ones can be far off, and in four salts with nearly degenerate d orbitals Fe's Mössbauer splittings were mostly 1.6 to 3 times too large."}, "notes": ["The gradients are for atoms at rest. Vzz is the tensor's principal value of largest size. A coupling is the size of eQVzz/h, for the isotope's tabulated quadrupole moment Q (Stone, IAEA, INDC(NDS)-0833, 2021). A site's number counts its element's sites in the structure's order.", "The gradients are those of the magnetic state, whose order, uneven filling of the orbitals or slight distortion can give a site a gradient or an asymmetry that the structure's symmetry forbids. Where it makes a site's atoms differ, the largest is given. An NQR line leaves out the hyperfine field of that order, which would split it.", "The remaining notes are on the crystal's structure and ground state.", "r²SCAN can choose the wrong magnetic order, or give one to a crystal that really has none."], "caution": "Some of these results are doubtful; see the notes after them.", "values": {"sites": {"Ba": {"Vzz_1e21_V_per_m2": -5.73, "asymmetry": 0.05, "isotope": "137Ba", "quadrupole_coupling_size_MHz": 32.7, "highest_NQR_line_MHz": 16.4}, "Cu": {"Vzz_1e21_V_per_m2": -0.94, "asymmetry": 0.85, "Vzz_axis": "along b", "isotope": "63Cu", "quadrupole_coupling_size_MHz": 4.97, "highest_NQR_line_MHz": 2.77}, "Cr": {"Vzz_1e21_V_per_m2": -2.01, "asymmetry": 0.52, "isotope": "53Cr", "quadrupole_coupling_size_MHz": 7.31, "highest_NQR_line_MHz": 3.81}, "Se1": {"Vzz_1e21_V_per_m2": -5.15, "asymmetry": 0.98}, "Se2": {"Vzz_1e21_V_per_m2": -4.71, "asymmetry": 0.74}, "Se3": {"Vzz_1e21_V_per_m2": 7.52, "asymmetry": 0.61}}}, "structure": {"cell": {"a": 8.128, "b": 3.98, "c": 9.095, "beta": 107.73}, "sites": [["Ba", "2e", 0.2109, 0.25, 0.2603], ["Cu", "2e", 0.0742, 0.25, 0.5864], ["Cr", "2e", 0.6707, 0.25, 0.149], ["Se", "2e", 0.1244, 0.25, 0.866], ["Se", "2e", 0.5369, 0.25, 0.858], ["Se", "2e", 0.7575, 0.25, 0.4471]], "relaxed_in": "r²SCAN", "starting_structure": "a calculated one from the Alexandria database"}, "ground_state": {"method": "r²SCAN", "program": "dft", "energy_above_hull_meV_per_atom": 17, "magnetic_order": "antiferromagnetic"}, "notes_on_the_results": {"notes": ["By Löwdin's projections, Cu's d orbitals hold 9.80 electrons, and dxy + dx²−y² − (dxz + dyz)/2 − dz² is −0.01, with z along the axis of Vzz. These counts move charge from anions to cations, so they compare only between sites with like neighbours, and to about 0.03 electron. A positive imbalance makes Vzz more positive, but uneven p orbitals, which aren't counted, often outweigh it.", "Where the asymmetry is near 1, Vzz's sign and axis say little.", "The remaining notes are on the crystal's structure and ground state.", "Without a U, the gap in r²SCAN of a compound with moments on an open d shell can be several times too narrow."]}, "run_times": {"this_property": ["r²SCAN single point with electric field gradients (24 atoms, 72 k-points, spin-polarised): 50 s on 16 vCPUs (AMD EPYC).", "r²SCAN single point (24 atoms, 72 k-points, spin-polarised): 62 s on 16 vCPUs (AMD EPYC).", "Together these used 30 vCPU-minutes."]}}